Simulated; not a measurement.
{"formula": "ZrTiAsP", "space_group": "P6_3mc", "property": "optical response and colour of a metal", "method": {"name": "r²SCAN", "program": "dft", "known_error": "In our tests on 21 metals, its reflectance near 633 nm missed the measured one by 4 percentage points in the median, but by 19 to 28 in copper, TiN and AuAl₂, and in an earlier test by 38 in VN."}, "notes": ["The spectrum is that of independent particles, without local fields or spin–orbit coupling. The free electrons' damping isn't calculated, but taken as 0.1 eV. The transitions between bands are smeared by 0.1 eV, and their lifetimes, which would smooth peaks and dips, are left out.", "A reflectance is a flat surface's at normal incidence, and the colour is that of its mirror reflection in daylight. They and ε are means over polarisations. The film is free-standing and has that mean ε, and the sunlight is AM1.5G. The sphere is far smaller than the wavelength, and a value for a range is a mean over photon energy.", "The lowest plasmon is taken as the first energy at which ε₁ rises through zero with an ε₂ under 2, or under 5 if that zero is sharp. The strongest peak of energy loss can lie far higher. Over 8 eV ε₁ often grazes zero, so the plasmon can be many eV wide, and another zero could have counted. Its energy hasn't been tested against measurement."], "structure": {"cell": {"a": 3.661, "c": 12.298}, "sites": [["Zr", "2b", "1/3", "2/3", 0], ["Ti", "2b", "1/3", "2/3", 0.2766], ["As", "2b", "1/3", "2/3", 0.6454], ["P", "2a", 0, 0, 0.3788]], "relaxed_in": "r²SCAN", "starting_structure": "a calculated one from the Open Quantum Materials Database"}, "values": {"unscreened_plasma_energy_of_free_electrons_eV": 2.71, "least_unscreened_plasma_energy_over_polarisations_eV": 2.11, "polarisation_of_plasmon_and_onset": "across c", "lowest_plasmon_eV": 19.11, "interband_onset_eV": null, "reflectance_percent": {"450 nm": 45, "550 nm": 49, "633 nm": 50, "650 nm": 51}, "permittivity_at_633_nm": {"ε1": 1.9, "ε2": 20}, "interband_ε2": {"0.5 eV": 50, "0.75 eV": 42, "1 eV": 34, "1.25 eV": 27, "1.5 eV": 22, "2 eV": 19, "3 eV": 15, "5 eV": 8.8}, "colour_CIELAB": {"L*": 75, "a*": 0, "b*": 3, "C*": 3}, "sunlight_absorbed_by_an_opaque_piece_percent": 47, "daylight_through_a_10_nm_film_percent": 26, "width_of_hyperbolic_range_eV": 0.0, "absorption_of_a_small_sphere_in_water_um2_per_um3": {"400 to 700 nm": 14, "700 to 1350 nm": 5.5}, "mean_interband_ε2_from_800_to_2500_nm": 34}, "ground_state": {"method": "r²SCAN", "program": "dft", "energy_above_hull_meV_per_atom": 13, "magnetic_order": "none"}, "notes_on_the_results": {"notes": ["The free electrons' plasma energy is 2.71 eV (3.0 across c and 2.1 along c). The plasmon is given for light polarised across c, where the crystal conducts best. That polarisation's ε₁ first rises through zero at 1.40 eV, but with an ε₂ of 18 that is too damped to count as a plasmon. The lowest zero that is sharp, or has little loss, is the plasmon at 19.11 eV.", "For light polarised across c, the ε₂ of the transitions between bands is already over 1 at 0.3 eV, the lowest energy that is looked at, so no onset is given. A clear window, in which it stays under 1 just above the plasmon, is looked for only where the plasmon lies under 5 eV.", "At 633 nm, by axis, ε is 3.4 + 14i across c and −1.0 + 32i along c. Depending on the polarisation, it reflects 44% across c and 62% along c, a contrast of 17 points by the unrounded values.", "The absorption of a small sphere of it in water has no strong, clear peak between 0.5 and 5 eV, but rises to 55 μm² per μm³ by 5 eV. The sphere's plasmon needs ε₁ near −3.5 and a small ε₂.", "From 1.94 eV to 3.07 eV, ε₁ is negative for one polarisation and positive for another, and that is the widest of several such stretches. But to count as hyperbolic it has to be larger in size than ε₂ in both, and no such range is 0.05 eV wide. Within that stretch it comes nearest at 2.56 eV, where ε is 5.6 + 14i across c and −5.6 + 16i along c."]}, "run_times": {"this_property": ["r²SCAN single point with independent-particle optics (8 atoms, 576 k-points, 109 bands, k·p interpolation between the k-points): 83 s on 4 vCPUs (AMD EPYC)."]}}